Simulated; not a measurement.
{"formula": "LiBaB9O15", "space_group": "R-3c", "property": "relaxed structure and ground state", "method": {"name": "RPBE", "program": "dft", "in_general": "The crystal is relaxed with density functional theory in a plane-wave PAW code, using RPBE, a GGA functional, with spin. DFT starts from a learned potential's guess (PET-MAD or PET-OMat) where that lies near the starting structure, and from the starting structure too where the guess goes far. A few collinear magnetic orders are tried wherever a moment survives, and the relaxation keeps the starting symmetry unless such an order lowers it. All this is at 0 K, for perfectly ordered crystals, without zero-point energy, spin–orbit coupling, a Hubbard U or long-range dispersion forces."}, "structure": {"cell": {"a": 11.326, "c": 17.376}, "sites": [["Li", "6a", 0, 0, 0.25], ["Ba", "6b", 0, 0, 0], ["B", "18e", 0.4303, 0, 0.25], ["B", "36f", 0.0685, 0.2728, 0.1908], ["O", "18e", 0.175, 0, 0.25], ["O", "36f", 0.0176, 0.2661, 0.9693], ["O", "36f", 0.0999, 0.5499, 0.7965]], "relaxed_in": "RPBE", "starting_structure": "a measured one from the Crystallography Open Database", "before_relaxation": {"space_group": "R-3c", "cell": {"a": 10.964, "c": 17.033}, "sites": [["Li", "6a", 0, 0, 0.25], ["Ba", "6b", 0, 0, 0], ["B", "18e", 0.4306, 0, 0.25], ["B", "36f", 0.0646, 0.268, 0.1887], ["O", "18e", 0.1716, 0, 0.25], ["O", "36f", 0.016, 0.2688, 0.9725], ["O", "36f", 0.1067, 0.5514, 0.7933]]}}, "values": {"volume_Å3_per_atom": 12.37, "density_g_per_cm3": 2.49, "formation_energy_eV_per_atom": -2.415, "band_gap_eV": 5.78, "least_direct_gap_eV": 5.78, "magnetic_order": "none"}, "measured": ["The calculation began from the structure of COD 4336051 (Wu et al., Inorganic Chemistry, 2013, doi:10.1021/ic4015465)."], "notes_on_the_results": {"notes": ["Relaxed LiBaB₉O₁₅: space group R-3c, 52 atoms in the primitive cell, 12.37 Å³ per atom, 2.49 g/cm³", "Neighbours: Li has 3 O at 1.98 Å [LiO₃ trigonal plane]. Ba has 12 O (6 at 2.97 and 6 at 3.21 Å). B1 has 4 O (2 at 1.48 and 2 at 1.50 Å). B2 has 3 O (2 at 1.37 and 1 at 1.42 Å). O1 has 2 B at 1.42 Å (119° apart) and 1 Li at 1.98 Å. O2 and O3 have 2 B at 1.37 to 1.50 Å (122° apart) and 1 Ba at 2.97 to 3.21 Å.", "Formation energy: −2.415 eV per atom, from bcc Li (space group Im-3m), bcc Ba (space group Im-3m), α-rhombohedral B (space group R-3m) and O₂ molecules.", "Magnetism: no moments survive from a start with parallel spins.", "Band gap (RPBE): 5.78 eV, direct, at Γ."]}, "run_times": {"this_calculation": ["The learned potential PET-MAD, first guess at the structure, which DFT may not use (52 atoms): 15 s on 4 vCPUs (AMD EPYC).", "RPBE single point, 2 runs (52 atoms): 10 s (80 k-points) and 14 s (3×3×3 k-mesh, spin-polarised) on 16 vCPUs (AMD EPYC).", "RPBE relaxation (52 atoms, 3×3×3 k-mesh, 7 steps): 8 s on 16 vCPUs (AMD EPYC).", "RPBE single point with band energies (52 atoms, 3×3×3 k-mesh, bands at 27 k-points): 21 s on 16 vCPUs (Intel Xeon).", "RPBE single point with band energies (52 atoms, 3×3×3 k-mesh, bands at 3 k-points): 14 s on 4 vCPUs (AMD EPYC).", "Together these used 16 vCPU-minutes."]}}